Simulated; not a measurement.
{"formula": "Sr2BiAlTe5", "space_group": "Cmc2_1", "property": "spin–orbit splittings at the band edges", "method": {"name": "r²SCAN with spin–orbit coupling", "program": "dft", "known_error": "In our tests on 11 semiconductors with no atom heavier than tellurium, r²SCAN's split-off energies were typically 5% under the measured ones (in Carrier and Wei, arXiv:cond-mat/0403409), while its gaps are usually too narrow, and its spin splittings have had only one test against measurement (Sakano et al., arXiv:1205.3005)."}, "notes": ["The bands, and so the gap, were made self-consistent with spin–orbit coupling, with no atom moved.", "Coordinates of k are in the reciprocal axes of the conventional cell.", "The remaining notes are on the crystal's structure and ground state.", "Without spin–orbit coupling, the gap in r²SCAN+rVV10 of a compound of Pb, Bi or Po can be far wider than the real one, as it is in PbTe and Bi₂Te₃.", "With spin–orbit coupling a gap in r²SCAN+rVV10 is usually too narrow, so it needn't be nearer the real one than the gap without."], "structure": {"cell": {"a": 4.393, "b": 19.817, "c": 13.879}, "sites": [["Sr", "4a", 0, 0.1132, 0], ["Sr", "4a", 0, 0.1248, 0.356], ["Bi", "4a", 0, 0.2058, 0.6531], ["Al", "4a", 0, 0.4417, 0.2587], ["Te", "4a", 0, 0.0371, 0.6514], ["Te", "4a", 0, 0.2856, 0.9996], ["Te", "4a", 0, 0.3151, 0.3192], ["Te", "4a", 0, 0.3555, 0.6765], ["Te", "4a", 0, 0.4943, 0.9198]], "relaxed_in": "r²SCAN+rVV10", "starting_structure": "a calculated one from the Alexandria database"}, "values": {"r²SCAN_gap_without_the_coupling_eV": 1.54, "r²SCAN_gap_with_the_coupling_eV": 1.06, "valence_top_at": "near k = (0.02, 0.01, 0.01)", "conduction_bottom_at": "near k = (0.01, 0.99, 0.04)", "valence_spin_splitting_meV": 28, "valence_spin_splitting_coefficient_α_eV_Å": 0.65, "conduction_spin_splitting_meV": 18, "conduction_spin_splitting_coefficient_α_eV_Å": 0.47}, "ground_state": {"method": "r²SCAN+rVV10", "program": "dft", "energy_above_hull_meV_per_atom": 17, "magnetic_order": "none"}, "notes_on_the_results": {"notes": ["Without the coupling, neither edge is a threefold level that lies clear of the other bands, so no split-off energy is given.", "Spins at the valence edge: the band's two branches lie 28 meV apart. The edge lies 0.022 Å⁻¹ from Γ, where time reversal makes them meet, and 7.6 meV higher than the band there. Near Γ they part by 2αk, with a linear coefficient α of 0.65 eV Å along [1 0 0], 0.18 along [0 1 0], and next to nothing at right angles to both. The spins keep mostly to one axis, along [0 1 0]. Their component along it makes up 94% of their squared length, with each direction of k weighted by its splitting squared. Rashba's pattern makes up 74% of the spins' squared length, with the same weights.", "Spins at the conduction edge: the band's two branches lie 18 meV apart. The edge lies 0.028 Å⁻¹ from the zone-boundary point k = (0, 1, 0), where time reversal makes them meet, and 4.4 meV lower than the band there. Near that point they part by 2αk, with a linear coefficient α of 0.47 eV Å along [1 0 0], 0.11 along [0 1 0], and next to nothing at right angles to both. The edge's offset is partly in a direction with less splitting, and parts the levels only as 0.020 Å⁻¹ would at the largest α. The spins keep mostly to one axis, along [0 1 0]. Their component along it makes up 96% of their squared length, with each direction of k weighted by its splitting squared. Rashba's pattern makes up 30% of the spins' squared length, with the same weights."]}, "run_times": {"this_property": ["r²SCAN single point, 2 runs (18 atoms): 25 s (20 k-points) and 55 s (80 k-points) on 4 vCPUs (AMD EPYC).", "r²SCAN single point with band energies, 2 runs (18 atoms, 20 k-points): 17 s (bands at 21 k-points) and 29 s (bands at 54 k-points) on 16 vCPUs (AMD EPYC).", "r²SCAN+SOC single point with band energies (18 atoms, 20 k-points, with a search for the band edges over many further k-points): 3.4 min on 16 vCPUs (AMD EPYC).", "Together these used 72 vCPU-minutes."]}}